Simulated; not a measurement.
{"formula": "La2SbO2", "space_group": "I4/mmm", "property": "optical response and colour of a metal", "method": {"name": "r²SCAN", "program": "dft", "known_error": "In our tests on 21 metals, its reflectance near 633 nm missed the measured one by 4 percentage points in the median, but by 19 to 28 in copper, TiN and AuAl₂, and in an earlier test by 38 in VN."}, "notes": ["The spectrum is that of independent particles, without local fields or spin–orbit coupling. The free electrons' damping isn't calculated, but taken as 0.1 eV. The transitions between bands are smeared by 0.1 eV, and their lifetimes, which would smooth peaks and dips, are left out.", "A reflectance is a flat surface's at normal incidence, and the colour is that of its mirror reflection in daylight. They and ε are means over polarisations. The film is free-standing and has that mean ε, and the sunlight is AM1.5G. The sphere is far smaller than the wavelength, and a value for a range is a mean over photon energy. The dip is the lowest clear local minimum from 390 to 750 nm, and its place is only rough.", "r²SCAN misplaces the f levels of La, so the transitions from or to them are unreliable.", "The lowest plasmon is taken as the first energy at which ε₁ rises through zero with an ε₂ under 2, or under 5 if that zero is sharp. The strongest peak of energy loss can lie far higher."], "values": {"unscreened_plasma_energy_of_free_electrons_eV": 4.06, "least_unscreened_plasma_energy_over_polarisations_eV": 0.19, "polarisation_of_plasmon_and_onset": "across c", "lowest_plasmon_eV": 2.01, "interband_onset_eV": null, "width_of_clear_window_above_plasmon_eV": 0.75, "reflectance_percent": {"450 nm": 18, "550 nm": 9, "633 nm": 37, "650 nm": 46}, "permittivity_at_633_nm": {"ε1": 2.3, "ε2": 0.31}, "dip_in_reflectance": {"wavelength_nm": 570, "reflectance_percent": 8}, "interband_ε2": {"0.5 eV": 0.13, "0.75 eV": 0.04, "1 eV": 0.04, "1.25 eV": 0.16, "1.5 eV": 0.15, "2 eV": 0.07, "3 eV": 1.3, "5 eV": 5.0}, "colour_CIELAB": {"L*": 42, "a*": 28, "b*": -12, "C*": 31}, "sunlight_absorbed_by_an_opaque_piece_percent": 54, "daylight_through_a_10_nm_film_percent": 95, "width_of_hyperbolic_range_eV": 1.65, "absorption_of_a_small_sphere_in_water_um2_per_um3": {"400 to 700 nm": 4.4, "700 to 1350 nm": 29}, "mean_interband_ε2_from_800_to_2500_nm": 0.1}, "structure": {"cell": {"a": 4.053, "c": 14.049}, "sites": [["La", "4e", 0, 0, 0.3373], ["Sb", "2a", 0, 0, 0], ["O", "4d", 0, 0.5, 0.25]], "relaxed_in": "r²SCAN", "starting_structure": "a calculated one, made by putting other elements into a structure from the Materials Project or the Crystallography Open Database and relaxing it with the learned potential PET-OMat"}, "ground_state": {"method": "r²SCAN", "program": "dft", "energy_above_hull_meV_per_atom": 17, "magnetic_order": "none"}, "notes_on_the_results": {"notes": ["The free electrons' plasma energy is 4.06 eV (5.0 across c and 0.2 along c). The plasmon is given for light polarised across c, where the crystal conducts best. With the transitions between bands, the lowest plasmon lies at 2.01 eV, where that polarisation's ε₁ rises through zero and ε₂, with the free electrons' part, is 0.38. By axis, the lowest plasmons are: 2.01 eV across c and none under 8 eV (a zero at 4.25 eV is too damped) along c.", "Up to 8 eV, the mean ε₂ of the transitions between bands has local peaks of 0.16 at 1.4 eV, 11 at 3.9 eV and 6.4 at 6.4 eV. For light polarised across c, the ε₂ of the transitions between bands is already over 1 at 0.3 eV, the lowest energy that is looked at, so no onset is given. But it falls under 1 higher up. Counting only energies below 5 eV, it stays there longest from 0.32 eV, and that stretch ends at 2.76 eV. It stays under 1 from the plasmon up to 2.76 eV, which is a clear window of 0.75 eV.", "At 633 nm, by axis, ε is −0.42 + 0.44i across c and 7.8 + 0.05i along c. Depending on the polarisation, it reflects 45% across c and 22% along c, a contrast of 22 points by the unrounded values.", "Between 0.5 and 5 eV, a small sphere of it in water absorbs with its most prominent peak at 1.63 eV, where its cross-section for each volume is 164 μm² per μm³ and ε is −3.5 + 0.71i for the polarisation that absorbs most. The sphere's plasmon needs ε₁ near −3.5 and a small ε₂.", "From 0.3 eV, the lowest energy that is looked at, to 1.95 eV the crystal is hyperbolic: ε₁ is negative for one polarisation and positive for another, and in both larger in size than ε₂. The loss matters least at 1.05 eV, where ε is −17 + 2.2i across c and 7.1 + 0.08i along c. Its upper end is set by the negative ε₁, and just beyond it ε is −0.41 + 0.44i across c.", "The remaining notes are on the crystal's structure and ground state.", "The crystal lies 17 meV per atom above another structure of this formula, one from our own calculations in space group Cmce."]}, "run_times": {"this_property": ["r²SCAN single point with independent-particle optics (5 atoms, 512 k-points, 57 empty bands, k·p interpolation between the k-points): 9.8 min on 4 vCPUs (AMD EPYC)."]}}